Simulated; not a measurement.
{"series": "Metals through graphene with a six-atom hole (one ring) whose 6 rim atoms each carry one F", "what_changes": "the metal", "about": "These values are gathered from the members' own records, and the series may have further members that aren't given here. A pair of members is compared in the methods that have both. The methods disagree on it if two put it in opposite orders, each by more than any stated margin, and it's otherwise too close to tell if one is within that margin. Signs are counted likewise. A percentage is null where the mean size is within the margin. Agreement between methods doesn't show that they're right.", "quantities": [{"quantity": "the barrier for one neutral atom to pass through, from where it lands on the upper face (0 where it falls into the opening; a low one can hide a deep trap, as it leaves out the energy to get away), in eV", "methods_and_checks": ["Plane-wave PAW DFT in our DFT code, on a neutral, free-standing sheet. r²SCAN+rVV10 (in TaS₂ and NbS₂, rev-vdW-DF2) relaxed the minima and paths, which the learned potential PET-MAD-S 1.6 proposed, and the other functionals are single points at its structures. The barriers are unchecked, as we found no measured one for a metal's passage through a known opening. Against related measurements, mostly on supported sheets or bulk crystals, r²SCAN+rVV10 missed two of our marks. Taking a top under the free atom's energy plus 0.3 eV as passable, it gave 4 of 5 reported outcomes (3 of them inferred with DFT's help), but not the only one that was blocked, Au at bilayer silica. For K on graphene it gave a binding 46% (0.46 eV) stronger, and a height just over 7% lower, than those on graphite, against marks of 25% and 7%. It met our marks on 6 bond lengths in graphene's holes (1.2% off on average; 4 are EXAFS fits of N-doped carbon powders) and on adatoms' sites and magnetism (5 of 6 right, but not Co's site). The search can miss a lower path or minimum. A second one, with other random starts and twice the effort, moved 5 of 58 random cases' barriers by over 0.1 eV: one down by 0.4 eV (53%), and four up by 8 to 14%. Another learned potential led DFT to a barrier over 0.1 eV lower in 2 of 27 (by 4 to 5%), and to such a deeper minimum in 1 of 28 (by 7% of its binding). Cells about twice as large moved 10 barriers by 0.05 eV on average (1.5% of their mean, but 45% of the smallest), and their binding energies by up to 7%, though the cases that depend most on the k-mesh weren't among them. In 4 cases VASP, on the same structures, differed by up to 0.02 eV in the barrier (at most 8%) and up to 0.13 eV in the binding energy (29% of that one)."], "members": [{"member": "Li", "note": "From above the atom relaxes as far as it does from below, so no barrier was found on the way in. What holds it back is the depth of its minimum. In r²SCAN+rVV10 the opening holds the atom 1.6 eV more tightly than the perfect sheet does, so getting away costs more than passing.", "r²SCAN+rVV10": 0.0}, {"member": "Na", "note": "In r²SCAN+rVV10 the opening holds the atom 0.8 eV more tightly than the perfect sheet does, so getting away costs more than passing.", "r²SCAN+rVV10": 0.25, "HSE06+rVV10": 0.23, "rev-vdW-DF2": 0.3, "RPBE": 0.38}, {"member": "Mg", "note": "A trap lies on the path, out of which the atom has to climb about 1.4 eV in r²SCAN+rVV10, more than the barrier from above.", "r²SCAN+rVV10": 0.04, "HSE06+rVV10": 0.08, "rev-vdW-DF2": 0.04, "RPBE": 0.07}, {"member": "Al", "note": "A trap lies on the path, out of which the atom has to climb about 5.5 eV in r²SCAN+rVV10, more than the barrier from above.", "r²SCAN+rVV10": 0.37, "HSE06+rVV10": 0.65, "rev-vdW-DF2": 0.5, "RPBE": 0.56}, {"member": "K", "r²SCAN+rVV10": 2.0, "HSE06+rVV10": 2.05, "rev-vdW-DF2": 1.85, "RPBE": 1.96}, {"member": "Ca", "note": "A trap lies on the path, out of which the atom has to climb about 2.4 eV in r²SCAN+rVV10, more than the barrier from above. In r²SCAN+rVV10 the opening holds the atom 1.1 eV more tightly than the perfect sheet does, so getting away costs more than passing.", "r²SCAN+rVV10": 0.01, "HSE06+rVV10": 0.01, "rev-vdW-DF2": 0.02, "RPBE": 0.01}, {"member": "Sc", "note": "A trap lies on the path, out of which the atom has to climb about 5.4 eV in r²SCAN+rVV10, more than the barrier from above. In r²SCAN+rVV10 the opening holds the atom 0.7 eV more tightly than the perfect sheet does, so getting away costs more than passing.", "r²SCAN+rVV10": 0.27, "HSE06+rVV10": 0.38, "rev-vdW-DF2": 0.24, "RPBE": 0.23}, {"member": "Ti", "note": "A trap lies on the path, out of which the atom has to climb about 7.3 eV in r²SCAN+rVV10, more than the barrier from above.", "r²SCAN+rVV10": 0.51, "HSE06+rVV10": 0.66, "rev-vdW-DF2": 0.44, "RPBE": 0.44}, {"member": "V", "note": "A trap lies on the path, out of which the atom has to climb about 6.0 eV in r²SCAN+rVV10, more than the barrier from above. In r²SCAN+rVV10 the opening holds the atom 0.8 eV more tightly than the perfect sheet does, so getting away costs more than passing.", "r²SCAN+rVV10": 0.31, "HSE06+rVV10": 0.5, "rev-vdW-DF2": 0.37, "RPBE": 0.38}, {"member": "Cr", "note": "A trap lies on the path, out of which the atom has to climb about 5.0 eV in r²SCAN+rVV10, more than the barrier from above.", "r²SCAN+rVV10": 0.65, "HSE06+rVV10": 0.7, "rev-vdW-DF2": 0.59, "RPBE": 0.55}, {"member": "Mn", "note": "A trap lies on the path, out of which the atom has to climb about 2.6 eV in r²SCAN+rVV10, more than the barrier from above. The top is a crossing of two electronic states, and not a smooth saddle. Other functionals would put that crossing elsewhere, so their single points there are probably too low.", "r²SCAN+rVV10": 1.03, "HSE06+rVV10": 1.16, "rev-vdW-DF2": 1.04, "RPBE": 1.31}, {"member": "Fe", "note": "A trap lies on the path, out of which the atom has to climb about 4.5 eV in r²SCAN+rVV10, more than the barrier from above. In r²SCAN+rVV10 the cell's moment is 4 μB at the upper landing and 2 at the top, so the barrier assumes that the spin changes freely on the way.", "r²SCAN+rVV10": 0.74, "HSE06+rVV10": 0.97, "rev-vdW-DF2": 0.46, "RPBE": 0.65}, {"member": "Co", "note": "A trap lies on the path, out of which the atom has to climb about 3.6 eV in r²SCAN+rVV10, more than the barrier from above.", "r²SCAN+rVV10": 0.69, "HSE06+rVV10": 0.74, "rev-vdW-DF2": 0.9, "RPBE": 0.82}, {"member": "Ni", "note": "A trap lies on the path, out of which the atom has to climb about 3.0 eV in r²SCAN+rVV10, more than the barrier from above.", "r²SCAN+rVV10": 0.96, "HSE06+rVV10": 1.03, "rev-vdW-DF2": 1.18, "RPBE": 1.29}, {"member": "Cu", "note": "A trap lies on the path, out of which the atom has to climb about 2.1 eV in r²SCAN+rVV10, more than the barrier from above.", "r²SCAN+rVV10": 0.92, "HSE06+rVV10": 1.15, "rev-vdW-DF2": 1.09, "RPBE": 1.2}, {"member": "Zn", "note": "A trap lies on the path, out of which the atom has to climb about 4.3 eV in r²SCAN+rVV10, more than the barrier from above.", "r²SCAN+rVV10": 2.9, "HSE06+rVV10": 3.42, "rev-vdW-DF2": 3.53, "RPBE": 4.19}, {"member": "Ga", "note": "A trap lies on the path, out of which the atom has to climb about 2.4 eV in r²SCAN+rVV10, more than the barrier from above.", "r²SCAN+rVV10": 0.43, "HSE06+rVV10": 0.56, "rev-vdW-DF2": 0.42, "RPBE": 0.41}, {"member": "Sr", "note": "A trap lies on the path, out of which the atom has to climb about 2.7 eV in r²SCAN+rVV10, more than the barrier from above. In r²SCAN+rVV10 the opening holds the atom 0.5 eV more tightly than the perfect sheet does, so getting away costs more than passing.", "r²SCAN+rVV10": 0.31, "HSE06+rVV10": 0.31, "rev-vdW-DF2": 0.19, "RPBE": 0.08}, {"member": "Y", "note": "A trap lies on the path, out of which the atom has to climb about 5.2 eV in r²SCAN+rVV10, more than the barrier from above. In r²SCAN+rVV10 the opening holds the atom 0.6 eV more tightly than the perfect sheet does, so getting away costs more than passing.", "r²SCAN+rVV10": 0.29, "HSE06+rVV10": 0.47, "rev-vdW-DF2": 0.25, "RPBE": 0.22}, {"member": "Zr", "note": "A trap lies on the path, out of which the atom has to climb about 8.3 eV in r²SCAN+rVV10, more than the barrier from above.", "r²SCAN+rVV10": 0.4, "HSE06+rVV10": 0.6, "rev-vdW-DF2": 0.29, "RPBE": 0.32}, {"member": "Nb", "note": "A trap lies on the path, out of which the atom has to climb about 7.3 eV in r²SCAN+rVV10, more than the barrier from above.", "r²SCAN+rVV10": 0.52, "HSE06+rVV10": 0.73, "rev-vdW-DF2": 0.4, "RPBE": 0.41}, {"member": "Mo", "note": "A trap lies on the path, out of which the atom has to climb about 6.3 eV in r²SCAN+rVV10, more than the barrier from above. The highest hop stays outside the sheet, on one face, so the crossing itself is easier than the barrier.", "r²SCAN+rVV10": 0.96, "HSE06+rVV10": 1.26, "rev-vdW-DF2": 0.87, "RPBE": 0.91}, {"member": "Ru", "note": "A trap lies on the path, out of which the atom has to climb about 5.1 eV in r²SCAN+rVV10, more than the barrier from above. The highest hop stays outside the sheet, on one face, so the crossing itself is easier than the barrier.", "r²SCAN+rVV10": 1.22, "HSE06+rVV10": 1.53, "rev-vdW-DF2": 1.14, "RPBE": 1.14}, {"member": "Rh", "note": "A trap lies on the path, out of which the atom has to climb about 4.1 eV in r²SCAN+rVV10, more than the barrier from above.", "r²SCAN+rVV10": 1.58, "HSE06+rVV10": 1.86, "rev-vdW-DF2": 1.5, "RPBE": 1.6}, {"member": "Pd", "r²SCAN+rVV10": 1.98, "HSE06+rVV10": 2.29, "rev-vdW-DF2": 1.86, "RPBE": 1.86}, {"member": "Ag", "r²SCAN+rVV10": 1.88, "HSE06+rVV10": 2.44, "rev-vdW-DF2": 1.93, "RPBE": 2.32}, {"member": "Cd", "r²SCAN+rVV10": 2.59, "HSE06+rVV10": 3.08, "rev-vdW-DF2": 3.07, "RPBE": 3.6}, {"member": "In", "note": "A trap lies on the path, out of which the atom has to climb about 0.9 eV in r²SCAN+rVV10, more than the barrier from above. The finer k-mesh moved r²SCAN+rVV10's barrier from 0.47 to 0.56 eV, so it probably depends on the cell's size too.", "r²SCAN+rVV10": 0.56, "HSE06+rVV10": 0.73, "rev-vdW-DF2": 0.64, "RPBE": 0.61}, {"member": "Sn", "note": "A trap lies on the path, out of which the atom has to climb about 3.3 eV in r²SCAN+rVV10, more than the barrier from above. The highest hop stays outside the sheet, on one face, so the crossing itself is easier than the barrier.", "r²SCAN+rVV10": 0.54, "HSE06+rVV10": 0.81, "rev-vdW-DF2": 0.56, "RPBE": 0.64}, {"member": "Sb", "note": "A trap lies on the path, out of which the atom has to climb about 3.1 eV in r²SCAN+rVV10, more than the barrier from above. The highest hop stays outside the sheet, on one face, so the crossing itself is easier than the barrier. In r²SCAN+rVV10 the cell's moment is 3 μB at the upper landing and 1 at the top, so the barrier assumes that the spin changes freely on the way.", "r²SCAN+rVV10": 1.63, "HSE06+rVV10": 1.84, "rev-vdW-DF2": 1.3, "RPBE": 1.86}, {"member": "Cs", "r²SCAN+rVV10": 3.52, "HSE06+rVV10": 3.54, "rev-vdW-DF2": 3.2, "RPBE": 3.15}, {"member": "Hf", "note": "A trap lies on the path, out of which the atom has to climb about 9.2 eV in r²SCAN+rVV10, more than the barrier from above.", "r²SCAN+rVV10": 0.36, "HSE06+rVV10": 0.52, "rev-vdW-DF2": 0.21, "RPBE": 0.24}, {"member": "W", "note": "A trap lies on the path, out of which the atom has to climb about 7.8 eV in r²SCAN+rVV10, more than the barrier from above. The highest hop stays outside the sheet, on one face, so the crossing itself is easier than the barrier. In r²SCAN+rVV10 the cell's moment is 2 μB at the upper landing and 4 at the top, so the barrier assumes that the spin changes freely on the way.", "r²SCAN+rVV10": 1.67, "HSE06+rVV10": 1.82, "rev-vdW-DF2": 1.82, "RPBE": 1.81}, {"member": "Re", "note": "A trap lies on the path, out of which the atom has to climb about 7.1 eV in r²SCAN+rVV10, more than the barrier from above.", "r²SCAN+rVV10": 1.17, "HSE06+rVV10": 1.46, "rev-vdW-DF2": 1.02, "RPBE": 1.08}, {"member": "Ir", "note": "A trap lies on the path, out of which the atom has to climb about 5.5 eV in r²SCAN+rVV10, more than the barrier from above. The highest hop stays outside the sheet, on one face, so the crossing itself is easier than the barrier.", "r²SCAN+rVV10": 1.58, "HSE06+rVV10": 1.9, "rev-vdW-DF2": 1.54, "RPBE": 1.55}, {"member": "Pt", "note": "A trap lies on the path, out of which the atom has to climb about 4.2 eV in r²SCAN+rVV10, more than the barrier from above.", "r²SCAN+rVV10": 2.13, "HSE06+rVV10": 2.31, "rev-vdW-DF2": 1.94, "RPBE": 1.88}, {"member": "Au", "r²SCAN+rVV10": 1.78, "HSE06+rVV10": 1.96, "rev-vdW-DF2": 1.79, "RPBE": 1.86}, {"member": "Pb", "note": "A trap lies on the path, out of which the atom has to climb about 2.6 eV in r²SCAN+rVV10, more than the barrier from above.", "r²SCAN+rVV10": 0.76, "HSE06+rVV10": 1.17, "rev-vdW-DF2": 0.81, "RPBE": 0.78}, {"member": "Bi", "note": "A trap lies on the path, out of which the atom has to climb about 2.3 eV in r²SCAN+rVV10, more than the barrier from above. The highest hop stays outside the sheet, on one face, so the crossing itself is easier than the barrier.", "r²SCAN+rVV10": 1.33, "HSE06+rVV10": 1.58, "rev-vdW-DF2": 1.18, "RPBE": 1.36}], "agreement": {"margin": 0.1, "all methods": {"on_each_member's_sign": {"agree": 35, "disagree": 0, "too_close_to_tell": 3}, "on_each_pair's_order": {"agree": 575, "disagree": 24, "too_close_to_tell": 104}}, "HSE06+rVV10 against r²SCAN+rVV10": {"on_each_member's_sign": {"agree": 36, "disagree": 0, "too_close_to_tell": 2}, "on_each_pair's_order": {"agree": 618, "disagree": 4, "too_close_to_tell": 81}, "mean_difference": 0.202, "mean_absolute_difference_as_percent_of_the_mean_size": 18.9, "mean_absolute_difference_in_changes_between_members_as_percent_of_their_mean_size": 17.2}, "rev-vdW-DF2 against r²SCAN+rVV10": {"on_each_member's_sign": {"agree": 36, "disagree": 0, "too_close_to_tell": 2}, "on_each_pair's_order": {"agree": 605, "disagree": 3, "too_close_to_tell": 95}, "mean_difference": -0.00947, "mean_absolute_difference_as_percent_of_the_mean_size": 12.3, "mean_absolute_difference_in_changes_between_members_as_percent_of_their_mean_size": 21.5}, "RPBE against r²SCAN+rVV10": {"on_each_member's_sign": {"agree": 35, "disagree": 0, "too_close_to_tell": 3}, "on_each_pair's_order": {"agree": 600, "disagree": 12, "too_close_to_tell": 91}, "mean_difference": 0.0761, "mean_absolute_difference_as_percent_of_the_mean_size": 16.7, "mean_absolute_difference_in_changes_between_members_as_percent_of_their_mean_size": 30.7}}}, {"quantity": "the atom's binding energy in the deepest minimum that was found at the opening with the sheet's atoms in their places, from the free atom (positive where it binds), in eV", "methods_and_checks": ["Plane-wave PAW DFT in our DFT code, on a neutral, free-standing sheet. r²SCAN+rVV10 (in TaS₂ and NbS₂, rev-vdW-DF2) relaxed the minima and paths, which the learned potential PET-MAD-S 1.6 proposed, and the other functionals are single points at its structures. The barriers are unchecked, as we found no measured one for a metal's passage through a known opening. Against related measurements, mostly on supported sheets or bulk crystals, r²SCAN+rVV10 missed two of our marks. Taking a top under the free atom's energy plus 0.3 eV as passable, it gave 4 of 5 reported outcomes (3 of them inferred with DFT's help), but not the only one that was blocked, Au at bilayer silica. For K on graphene it gave a binding 46% (0.46 eV) stronger, and a height just over 7% lower, than those on graphite, against marks of 25% and 7%. It met our marks on 6 bond lengths in graphene's holes (1.2% off on average; 4 are EXAFS fits of N-doped carbon powders) and on adatoms' sites and magnetism (5 of 6 right, but not Co's site). The search can miss a lower path or minimum. A second one, with other random starts and twice the effort, moved 5 of 58 random cases' barriers by over 0.1 eV: one down by 0.4 eV (53%), and four up by 8 to 14%. Another learned potential led DFT to a barrier over 0.1 eV lower in 2 of 27 (by 4 to 5%), and to such a deeper minimum in 1 of 28 (by 7% of its binding). Cells about twice as large moved 10 barriers by 0.05 eV on average (1.5% of their mean, but 45% of the smallest), and their binding energies by up to 7%, though the cases that depend most on the k-mesh weren't among them. In 4 cases VASP, on the same structures, differed by up to 0.02 eV in the barrier (at most 8%) and up to 0.13 eV in the binding energy (29% of that one)."], "members": [{"member": "Li", "r²SCAN+rVV10": 3.03, "HSE06+rVV10": 2.85, "rev-vdW-DF2": 2.91, "RPBE": 2.49}, {"member": "Na", "r²SCAN+rVV10": 1.72, "HSE06+rVV10": 1.46, "rev-vdW-DF2": 1.46, "RPBE": 1.04}, {"member": "Mg", "note": "In r²SCAN+rVV10 a minimum with an atom of the sheet out of its place lies 1.91 eV deeper.", "r²SCAN+rVV10": 1.4, "HSE06+rVV10": 0.8, "rev-vdW-DF2": 0.83, "RPBE": 0.12}, {"member": "Al", "note": "In r²SCAN+rVV10 a minimum with an atom of the sheet out of its place lies 5.09 eV deeper.", "r²SCAN+rVV10": 1.03, "HSE06+rVV10": 1.0, "rev-vdW-DF2": 1.07, "RPBE": 0.53}, {"member": "K", "r²SCAN+rVV10": 1.81, "HSE06+rVV10": 1.62, "rev-vdW-DF2": 1.59, "RPBE": 1.17}, {"member": "Ca", "note": "In r²SCAN+rVV10 a minimum with an atom of the sheet out of its place lies 2.44 eV deeper.", "r²SCAN+rVV10": 2.27, "HSE06+rVV10": 1.59, "rev-vdW-DF2": 1.84, "RPBE": 1.0}, {"member": "Sc", "note": "In r²SCAN+rVV10 a minimum with an atom of the sheet out of its place lies 5.11 eV deeper.", "r²SCAN+rVV10": 2.23, "HSE06+rVV10": 1.85, "rev-vdW-DF2": 2.23, "RPBE": 1.57}, {"member": "Ti", "note": "In r²SCAN+rVV10 a minimum with an atom of the sheet out of its place lies 6.8 eV deeper.", "r²SCAN+rVV10": 1.85, "HSE06+rVV10": 1.64, "rev-vdW-DF2": 2.15, "RPBE": 1.48}, {"member": "V", "note": "In r²SCAN+rVV10 a minimum with an atom of the sheet out of its place lies 5.41 eV deeper.", "r²SCAN+rVV10": 1.93, "HSE06+rVV10": 1.5, "rev-vdW-DF2": 1.55, "RPBE": 0.49}, {"member": "Cr", "note": "In r²SCAN+rVV10 a minimum with an atom of the sheet out of its place lies 4.33 eV deeper.", "r²SCAN+rVV10": 0.49, "HSE06+rVV10": 0.32, "rev-vdW-DF2": 0.62, "RPBE": 0.04}, {"member": "Mn", "note": "In r²SCAN+rVV10 a minimum with an atom of the sheet out of its place lies 2.55 eV deeper. The top is a crossing of two electronic states, and not a smooth saddle. Other functionals would put that crossing elsewhere, so their single points there are probably too low.", "r²SCAN+rVV10": 0.71, "HSE06+rVV10": 0.23, "rev-vdW-DF2": 0.49, "RPBE": 0.01}, {"member": "Fe", "note": "In r²SCAN+rVV10 a minimum with an atom of the sheet out of its place lies 3.73 eV deeper.", "r²SCAN+rVV10": 1.0, "HSE06+rVV10": 0.45, "rev-vdW-DF2": 0.8, "RPBE": 0.25}, {"member": "Co", "note": "In r²SCAN+rVV10 a minimum with an atom of the sheet out of its place lies 2.93 eV deeper.", "r²SCAN+rVV10": 1.04, "HSE06+rVV10": 0.38, "rev-vdW-DF2": 1.28, "RPBE": 0.53}, {"member": "Ni", "note": "In r²SCAN+rVV10 a minimum with an atom of the sheet out of its place lies 2.08 eV deeper.", "r²SCAN+rVV10": 1.55, "HSE06+rVV10": 0.92, "rev-vdW-DF2": 1.85, "RPBE": 1.15}, {"member": "Cu", "note": "In r²SCAN+rVV10 a minimum with an atom of the sheet out of its place lies 1.21 eV deeper.", "r²SCAN+rVV10": 0.7, "HSE06+rVV10": 0.28, "rev-vdW-DF2": 0.44, "RPBE": -0.08}, {"member": "Zn", "note": "In r²SCAN+rVV10 a minimum with an atom of the sheet out of its place lies 1.37 eV deeper. In r²SCAN+rVV10 a minimum away from the opening lies 0.06 eV deeper.", "r²SCAN+rVV10": 0.08, "HSE06+rVV10": 0.1, "rev-vdW-DF2": 0.08, "RPBE": -0.04}, {"member": "Ga", "note": "In r²SCAN+rVV10 a minimum with an atom of the sheet out of its place lies 2.0 eV deeper.", "r²SCAN+rVV10": 0.93, "HSE06+rVV10": 0.86, "rev-vdW-DF2": 0.9, "RPBE": 0.36}, {"member": "Sr", "note": "In r²SCAN+rVV10 a minimum with an atom of the sheet out of its place lies 2.47 eV deeper.", "r²SCAN+rVV10": 1.77, "HSE06+rVV10": 1.15, "rev-vdW-DF2": 1.32, "RPBE": 0.54}, {"member": "Y", "note": "In r²SCAN+rVV10 a minimum with an atom of the sheet out of its place lies 5.49 eV deeper.", "r²SCAN+rVV10": 2.34, "HSE06+rVV10": 2.26, "rev-vdW-DF2": 2.27, "RPBE": 1.51}, {"member": "Zr", "note": "In r²SCAN+rVV10 a minimum with an atom of the sheet out of its place lies 7.88 eV deeper.", "r²SCAN+rVV10": 2.21, "HSE06+rVV10": 2.35, "rev-vdW-DF2": 2.52, "RPBE": 1.74}, {"member": "Nb", "note": "In r²SCAN+rVV10 a minimum with an atom of the sheet out of its place lies 6.86 eV deeper.", "r²SCAN+rVV10": 1.7, "HSE06+rVV10": 1.67, "rev-vdW-DF2": 1.98, "RPBE": 1.14}, {"member": "Mo", "note": "In r²SCAN+rVV10 a minimum with an atom of the sheet out of its place lies 5.34 eV deeper.", "r²SCAN+rVV10": 0.64, "HSE06+rVV10": 0.67, "rev-vdW-DF2": 0.96, "RPBE": 0.22}, {"member": "Ru", "note": "In r²SCAN+rVV10 a minimum with an atom of the sheet out of its place lies 3.91 eV deeper. In r²SCAN+rVV10 a minimum away from the opening lies 0.11 eV deeper.", "r²SCAN+rVV10": 1.6, "HSE06+rVV10": 1.37, "rev-vdW-DF2": 1.85, "RPBE": 1.02}, {"member": "Rh", "note": "In r²SCAN+rVV10 a minimum with an atom of the sheet out of its place lies 2.52 eV deeper.", "r²SCAN+rVV10": 1.84, "HSE06+rVV10": 1.65, "rev-vdW-DF2": 2.13, "RPBE": 1.32}, {"member": "Pd", "r²SCAN+rVV10": 1.83, "HSE06+rVV10": 1.43, "rev-vdW-DF2": 1.56, "RPBE": 0.86}, {"member": "Ag", "r²SCAN+rVV10": 0.27, "HSE06+rVV10": 0.16, "rev-vdW-DF2": 0.14, "RPBE": -0.25}, {"member": "Cd", "note": "In r²SCAN+rVV10 a minimum with an atom of the sheet out of its place lies 0.44 eV deeper. In r²SCAN+rVV10 a minimum away from the opening lies 0.07 eV deeper.", "r²SCAN+rVV10": 0.11, "HSE06+rVV10": 0.11, "rev-vdW-DF2": 0.09, "RPBE": -0.07}, {"member": "In", "note": "In r²SCAN+rVV10 a minimum with an atom of the sheet out of its place lies 0.44 eV deeper. The finer k-mesh moved r²SCAN+rVV10's barrier from 0.47 to 0.56 eV, so it probably depends on the cell's size too.", "r²SCAN+rVV10": 1.03, "HSE06+rVV10": 0.96, "rev-vdW-DF2": 1.04, "RPBE": 0.46}, {"member": "Sn", "note": "In r²SCAN+rVV10 a minimum with an atom of the sheet out of its place lies 2.74 eV deeper.", "r²SCAN+rVV10": 0.47, "HSE06+rVV10": 0.46, "rev-vdW-DF2": 0.61, "RPBE": -0.05}, {"member": "Sb", "note": "In r²SCAN+rVV10 a minimum with an atom of the sheet out of its place lies 1.42 eV deeper. In r²SCAN+rVV10 a minimum away from the opening lies 0.06 eV deeper.", "r²SCAN+rVV10": 0.11, "HSE06+rVV10": 0.12, "rev-vdW-DF2": 0.12, "RPBE": -0.04}, {"member": "Cs", "r²SCAN+rVV10": 1.99, "HSE06+rVV10": 1.79, "rev-vdW-DF2": 1.81, "RPBE": 1.32}, {"member": "Hf", "note": "In r²SCAN+rVV10 a minimum with an atom of the sheet out of its place lies 8.82 eV deeper.", "r²SCAN+rVV10": 2.17, "HSE06+rVV10": 1.98, "rev-vdW-DF2": 1.97, "RPBE": 1.22}, {"member": "W", "note": "In r²SCAN+rVV10 a minimum with an atom of the sheet out of its place lies 6.13 eV deeper.", "r²SCAN+rVV10": 1.86, "HSE06+rVV10": 1.68, "rev-vdW-DF2": 2.33, "RPBE": 1.47}, {"member": "Re", "note": "In r²SCAN+rVV10 a minimum with an atom of the sheet out of its place lies 5.9 eV deeper.", "r²SCAN+rVV10": 0.87, "HSE06+rVV10": 0.57, "rev-vdW-DF2": 0.57, "RPBE": 0.0}, {"member": "Ir", "note": "In r²SCAN+rVV10 a minimum with an atom of the sheet out of its place lies 3.94 eV deeper.", "r²SCAN+rVV10": 1.91, "HSE06+rVV10": 1.82, "rev-vdW-DF2": 2.24, "RPBE": 1.34}, {"member": "Pt", "note": "In r²SCAN+rVV10 a minimum with an atom of the sheet out of its place lies 2.09 eV deeper.", "r²SCAN+rVV10": 2.25, "HSE06+rVV10": 2.03, "rev-vdW-DF2": 2.3, "RPBE": 1.51}, {"member": "Au", "note": "In r²SCAN+rVV10 a minimum with an atom of the sheet out of its place lies 0.6 eV deeper.", "r²SCAN+rVV10": 0.58, "HSE06+rVV10": 0.26, "rev-vdW-DF2": 0.42, "RPBE": -0.24}, {"member": "Pb", "note": "In r²SCAN+rVV10 a minimum with an atom of the sheet out of its place lies 1.83 eV deeper.", "r²SCAN+rVV10": 0.52, "HSE06+rVV10": 0.54, "rev-vdW-DF2": 0.72, "RPBE": 0.01}, {"member": "Bi", "note": "In r²SCAN+rVV10 a minimum with an atom of the sheet out of its place lies 1.01 eV deeper. In r²SCAN+rVV10 a minimum away from the opening lies 0.06 eV deeper.", "r²SCAN+rVV10": 0.12, "HSE06+rVV10": 0.13, "rev-vdW-DF2": 0.12, "RPBE": -0.05}], "agreement": {"margin": 0.1, "all methods": {"on_each_member's_sign": {"agree": 27, "disagree": 2, "too_close_to_tell": 10}, "on_each_pair's_order": {"agree": 535, "disagree": 68, "too_close_to_tell": 138}}, "HSE06+rVV10 against r²SCAN+rVV10": {"on_each_member's_sign": {"agree": 38, "disagree": 0, "too_close_to_tell": 1}, "on_each_pair's_order": {"agree": 613, "disagree": 19, "too_close_to_tell": 109}, "mean_difference": -0.229, "mean_absolute_difference_as_percent_of_the_mean_size": 18.1, "mean_absolute_difference_in_changes_between_members_as_percent_of_their_mean_size": 28.4}, "rev-vdW-DF2 against r²SCAN+rVV10": {"on_each_member's_sign": {"agree": 37, "disagree": 0, "too_close_to_tell": 2}, "on_each_pair's_order": {"agree": 597, "disagree": 41, "too_close_to_tell": 103}, "mean_difference": -0.0205, "mean_absolute_difference_as_percent_of_the_mean_size": 15.7, "mean_absolute_difference_in_changes_between_members_as_percent_of_their_mean_size": 33.1}, "RPBE against r²SCAN+rVV10": {"on_each_member's_sign": {"agree": 27, "disagree": 2, "too_close_to_tell": 10}, "on_each_pair's_order": {"agree": 566, "disagree": 42, "too_close_to_tell": 133}, "mean_difference": -0.638, "mean_absolute_difference_as_percent_of_the_mean_size": 47.9, "mean_absolute_difference_in_changes_between_members_as_percent_of_their_mean_size": 37.6}}}]}